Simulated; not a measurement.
{"formula": "HfTi5Rh6", "space_group": "Immm", "property": "plasma frequency and Fermi velocity", "method": {"name": "r²SCAN", "program": "The DFT code and BoltzTraP2 26.3.1", "known_error": "In our tests on 28 metals, its plasma frequencies missed the measured ones by 13% in the median and were mostly too high, most of all in the magnets Fe and FeSn, at 1.7 and 2.6 times the measured."}, "notes": ["BoltzTraP2 interpolated the bands from 1760 irreducible k-points. The sums over the Fermi surface are at 300 K, without spin–orbit coupling. The plasma frequency is Drude's, unscreened. All electrons are taken to have one mean free path λ, which isn't calculated. Correlations that make electrons heavier are left out.", "These are the figures of the magnetic order that is given, and can change much with that order."], "caution": "The crystal's structure or ground state is in some doubt; see the notes after the results.", "values": {"plasma_frequency_eV": 3.6, "rms_fermi_velocity_1e5_m_per_s": 3.13, "resistivity_times_mean_free_path_1e-16_ohm_m2": 14.9, "lowest_plasma_frequency_eV": 3.21, "highest_plasma_frequency_eV": 3.88, "resistivity_times_mean_free_path_along_best_axis_1e-16_ohm_m2": 10.4, "resistivity_times_mean_free_path_along_worst_axis_1e-16_ohm_m2": 22.2}, "structure": {"cell": {"a": 4.224, "b": 6.9, "c": 12.445}, "sites": [["Hf", "2a", 0, 0, 0], ["Ti", "2d", 0.5, 0, 0.5], ["Ti", "4i", 0, 0, 0.3186], ["Ti", "4j", 0.5, 0, 0.1562], ["Rh", "4h", 0, 0.2163, 0.5], ["Rh", "8l", 0, 0.2719, 0.168]], "relaxed_in": "r²SCAN", "starting_structure": "a calculated one from the Alexandria database"}, "ground_state": {"method": "r²SCAN", "program": "dft", "energy_above_hull_meV_per_atom": 22, "magnetic_order": "antiferromagnetic"}, "notes_on_the_results": {"notes": ["The plasma frequency is 3.88 eV along b, 3.67 along a and 3.21 along c, with a root mean square of 3.60. On their own k-mesh, these sums have 0.76 states per eV and atom at the Fermi level.", "The resistivity times λ is 10.4 × 10⁻¹⁶ Ω m² along b, 16.4 along a and 22.2 along c, with a harmonic mean of 14.9.", "The remaining notes are on the crystal's structure and ground state.", "Only some starts reach its moments, and DFT often gives such a metal moments that the real one lacks, so this one's may not be real."]}, "run_times": {"this_property": ["r²SCAN single point with band energies, 22 runs (24 atoms, 240 k-points, spin-polarised): from 96 s (bands at 48 k-points) to 7.0 min (bands at 160 k-points) on 16 vCPUs (AMD EPYC), summing to 66 min.", "BoltzTraP2, band interpolation and Boltzmann transport, 5 runs (24 atoms): from 6 s (26 bands, 48 irreducible k-points) to 34 s (30 bands, 1,760 irreducible k-points) on 4 vCPUs (AMD EPYC), summing to 76 s.", "Together these used 18 vCPU-hours."]}}